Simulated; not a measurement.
{"formula": "Al6(BO3)5F3", "space_group": "P6_3/m", "property": "lattice thermal conductivity", "of": {"temperature_K": 300}, "method": {"name": "the phonons' Boltzmann equation with three-phonon, four-phonon and isotope scattering, and wave-like tunnelling between branches, on forces from r²SCAN", "program": "The DFT code, phono3py 4.13 and FourPhonon 1.3, with our own scripts for the force constants", "known_error": "In our test of r²SCAN near 300 K on 44 crystals that are bonded in three dimensions, it lay typically 13% above single crystals' measured values and 50% above polycrystals', and one in ten was off by a factor of 2."}, "notes": ["The crystal is taken as perfectly ordered, and any mixing of its elements on one kind of site, as in a solid solution, would usually lower the conductivity, and greatly if their masses differ widely.", "The conductivity is a mean over directions, for the perfect lattice as it is at 0 K, whether or not that survives to this temperature.", "The force constants were fitted to the forces in 26 randomly displaced supercells, with Born charges found by perturbation theory with r²SCAN.", "The strongest bonds set the cubic forces' share, which says little of a loosely held atom.", "The carriers' medians are weighted by the heat that each mode carries, and that of the free path needn't be the product of the other two. These medians follow whichever modes still carry the heat, so more scattering can raise them.", "The carriers' speed along a direction is only its part that way, and the figures that name no direction are of the mean.", "Branches are counted from the lowest at each wavevector.", "The phonons' mesh has 45 wavevectors, and a listed mode's share of the heat is that of all its equivalent wavevectors together. The modes nearest Γ also stand for the longer waves that the mesh misses, so their shares, and those of the lowest frequencies, depend on the mesh.", "Tunnelling between branches is in the conductivity, and is left out of the shares of the heat and of the medians.", "The grains' walls are taken to scatter every phonon. The values by axis within one grain have the bulk crystal's tunnelling.", "An element's sites are numbered in the order in which the structure lists them.", "Wavevectors q are in the reciprocal axes of the conventional cell.", "The remaining notes are on the crystal's structure and ground state.", "The gap in r²SCAN is typically 20 to 30% too narrow, by our tests."], "values": {"conductivity_W_per_m_K": 15, "conductivity_by_axis_W_per_m_K": {"a": 11, "b": 11, "c": 24}, "isotopically_pure_conductivity_W_per_m_K": 15, "conductivity_in_100_nm_grains_W_per_m_K": 9.2, "conductivity_by_axis_within_one_100_nm_grain_W_per_m_K": {"a": 6.8, "b": 6.8, "c": 14}, "frequency_below_which_heat_is_carried_in_100_nm_grains_cm-1": {"50%": 135, "90%": 332}, "percent_of_heat_by_the_lowest_three_branches_in_100_nm_grains": 56, "lattice_thermal_diffusivity_mm2_per_s": 5.8, "isochoric_heat_capacity_MJ_per_m3_K": 2.67, "heat_carriers": {"median_free_path_nm": 60, "median_speed_km_per_s": 4.6, "median_lifetime_ps": 13, "percent_of_heat_capacity_that_carries_half_the_heat": 1.0}, "heat_carriers_along_the_best_direction": {"median_speed_km_per_s": 4.5, "median_lifetime_ps": 14, "percent_of_heat_capacity_that_carries_half_the_heat": 0.52}, "heat_carriers_along_the_worst_direction": {"median_speed_km_per_s": 3.2, "median_lifetime_ps": 13, "percent_of_heat_capacity_that_carries_half_the_heat": 0.44}, "frequency_below_which_heat_is_carried_cm-1": {"50%": 98, "90%": 262}, "percent_of_heat_by_frequency_cm-1": {"0 to 100": 38, "100 to 150": 35, "150 to 200": 11, "200 to 250": 5, "250 to 300": 3, "300 to 350": 2, "over 350": 5}, "percent_of_heat_by_branch": {"1": 23, "2": 29, "3": 19, "4": 4, "5": 4, "6": 1, "7 to 174": 19}, "modes_that_carry_the_most_heat": [{"branch": 2, "at": "q = (1/3, 0, 1/5)", "equivalent_wavevectors": 12, "frequency_cm-1": 100, "speed_km_per_s": 5.8, "lifetime_ps": 16, "percent_of_heat": 15.0}, {"branch": 3, "at": "q = (0, 0, 1/5)", "equivalent_wavevectors": 2, "frequency_cm-1": 83, "speed_km_per_s": 9.8, "lifetime_ps": 40, "percent_of_heat": 9.6}, {"branch": 1, "at": "q = (1/3, 0, 0)", "equivalent_wavevectors": 6, "frequency_cm-1": 75, "speed_km_per_s": 4.7, "lifetime_ps": 22, "percent_of_heat": 7.7}, {"branch": 1, "at": "q = (1/3, 0, 1/5)", "equivalent_wavevectors": 12, "frequency_cm-1": 90, "speed_km_per_s": 4.4, "lifetime_ps": 14, "percent_of_heat": 7.3}, {"branch": 3, "at": "q = (1/3, 0, 0)", "equivalent_wavevectors": 6, "frequency_cm-1": 136, "speed_km_per_s": 5.8, "lifetime_ps": 10, "percent_of_heat": 5.3}, {"branch": 2, "at": "q = (1/3, 0, 0)", "equivalent_wavevectors": 6, "frequency_cm-1": 81, "speed_km_per_s": 4.5, "lifetime_ps": 16, "percent_of_heat": 5.2}, {"branch": 2, "at": "q = (1/3, 0, 2/5)", "equivalent_wavevectors": 12, "frequency_cm-1": 131, "speed_km_per_s": 4.4, "lifetime_ps": 11, "percent_of_heat": 4.1}, {"branch": 1, "at": "q = (1/3, 0, 2/5)", "equivalent_wavevectors": 12, "frequency_cm-1": 113, "speed_km_per_s": 4.2, "lifetime_ps": 10, "percent_of_heat": 3.5}], "heat_capacity_weighted_anharmonic_linewidth_percent_of_frequency": 0.57, "cubic_forces_at_classical_thermal_displacements_percent_of_harmonic": 11, "four_phonon_percent_of_heat_carrying_phonons_scattering": 2, "tunnelling_percent_of_conductivity": 8}, "structure": {"cell": {"a": 8.558, "c": 8.172}, "sites": [["Al", "12i", 0.0152, 0.3525, 0.0753], ["B", "4f", "1/3", "2/3", 0.5543], ["B", "6h", 0.2335, 0.231, 0.25], ["O", "6h", 0.3029, 0.1167, 0.25], ["O", "12i", 0.0884, 0.8035, 0.1017], ["O", "12i", 0.1501, 0.561, 0.5545], ["F", "6h", 0.1128, 0.5001, 0.25]], "relaxed_in": "r²SCAN", "starting_structure": "a measured one from the Crystallography Open Database"}, "ground_state": {"method": "r²SCAN", "program": "dft", "energy_above_hull_meV_per_atom": 0, "magnetic_order": "none"}, "notes_on_the_results": {"notes": ["The conductivity would be 2% higher without four-phonon scattering, and 1% higher in the relaxation-time approximation.", "Our own correction for the longest sound waves, which phono3py's mesh samples poorly, gives 17% of the conductivity.", "Tunnelling isn't calculated again for the mean values without four-phonon scattering, with one isotope of each element and in grains, but is held at 1.2 W/(m K).", "By the fitted force constants, the lowest optical mode at Γ is 160 cm⁻¹, with 49% of its kinetic energy on O (34% on O3 and 14% on O2), 35% on Al and 12% on F; and the lowest mode of the waves that double the cell, at M, is 102 cm⁻¹, moving the atoms mostly perpendicular to c, with 50% of its kinetic energy on O (21% on O2 and 19% on O3), 30% on Al and 12% on F.", "A separate calculation of its harmonic spectrum, by frozen waves, found no imaginary mode at its own wavevectors."]}, "run_times": {"this_property": ["Drawing of randomly displaced supercells: 5 s on 4 vCPUs (AMD EPYC).", "r²SCAN single point, 30 runs: from 11 s (174 atoms, 2 k-points) to 53 s (290 atoms, 4 k-points) on 16 vCPUs (AMD EPYC), summing to 11 min.", "r²SCAN DFPT permittivity and Born charges with their ground state (58 atoms, 3×3×3 k-mesh, further k-points of its own for the field's response): 31 s on 16 vCPUs (AMD EPYC).", "phono3py and FourPhonon, phonon Boltzmann transport with three-phonon scattering and randomly sampled four-phonon processes, after a fit of force constants to given forces (58 atoms, 45 three-phonon q-points): 6.4 min on 16 vCPUs (Intel Xeon).", "Together these used 4.8 vCPU-hours."]}}